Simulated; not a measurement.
{"formula": "BeP", "space_group": "C2/m", "property": "electric field gradients and quadrupole couplings", "method": {"name": "r²SCAN", "program": "dft", "known_error": "In our tests on 74 crystals, 83 quadrupole couplings of various elements lay typically 10% from the measured ones, and within 25% four times in five, though small ones can be far off."}, "notes": ["The gradients are for atoms at rest. Vzz is the tensor's principal value of largest size. A coupling is the size of eQVzz/h, for the isotope's tabulated quadrupole moment Q (Stone, IAEA, INDC(NDS)-0833, 2021)."], "caution": "The crystal's structure or ground state is in some doubt; see the notes after the results.", "structure": {"cell": {"a": 4.985, "b": 5.498, "c": 4.996, "beta": 119.49}, "sites": [["Be", "4g", 0, 0.2132, 0], ["P", "4i", 0.1729, 0, 0.7435]], "relaxed_in": "r²SCAN", "starting_structure": "a calculated one from the Alexandria database"}, "values": {"sites": {"Be": {"Vzz_1e21_V_per_m2": 0.14, "asymmetry": 0.62, "Vzz_axis": "at 48° to its shortest bond (to P)", "isotope": "9Be", "quadrupole_coupling_size_MHz": 0.179, "highest_NQR_line_MHz": 0.095}, "P": {"Vzz_1e21_V_per_m2": 8.96, "asymmetry": 0.02}}}, "ground_state": {"method": "r²SCAN", "program": "dft", "energy_above_hull_meV_per_atom": 65, "magnetic_order": "none"}, "notes_on_the_results": {"notes": ["The remaining notes are on the crystal's structure and ground state.", "In r²SCAN, a gap as narrow as this crystal's is often half the real one, or less."]}, "run_times": {"this_property": ["r²SCAN single point with electric field gradients (4 atoms, 600 k-points): 5 s on 4 vCPUs (Intel Xeon)."]}}